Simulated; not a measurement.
{"formula": "C12H16CaK2N12O16", "space_group": "C2/m", "property": "surface energy and band edges", "of": {"face": "(1 1 -1)", "termination": "H, with O at 0.44 Å beneath it as cut"}, "method": {"name": "r²SCAN+rVV10 on a slab, with HSE06 for the band edges that are marked so", "program": "dft", "known_error": "In our tests on ten faces, ionisation energies were on average 0.4 eV off in HSE06 and 0.8 in r²SCAN, and up to 1.1 and 1.7 too low (MgO), and seven faces' affinities 0.3 and 0.4 eV off on average, and up to 0.9 and 1.2; the surface energy is untested."}, "notes": ["The band edges are the crystal's own, and leave out the face's states in the gap.", "The slab is bare and stoichiometric. A learned potential (PET-OMat) chose its cut and starting positions, from which r²SCAN+rVV10 relaxed it, with its middle held. A reconstruction may have been missed.", "The remaining notes are on the crystal's structure and ground state.", "The gap in r²SCAN+rVV10 is typically 20 to 30% too narrow, by our tests."], "structure": {"cell": {"a": 10.487, "b": 16.267, "c": 6.841, "beta": 97.97}, "sites": [["K", "4i", 0.3602, 0, 0.2213], ["Ca", "2a", 0, 0, 0], ["C", "4g", 0, 0.3208, 0], ["C", "4h", 0, 0.3141, 0.5], ["C", "8j", 0.1024, 0.1832, 0.5909], ["C", "8j", 0.1032, 0.1901, 0.0906], ["O", "4g", 0, 0.3962, 0], ["O", "4h", 0, 0.3894, 0.5], ["O", "4i", 0.1058, 0, 0.3318], ["O", "4i", 0.1923, 0, 0.8579], ["O", "8j", 0.1997, 0.1476, 0.676], ["O", "8j", 0.1999, 0.1538, 0.1748], ["N", "4g", 0, 0.1489, 0], ["N", "4h", 0, 0.1414, 0.5], ["N", "8j", 0.1009, 0.2681, 0.59], ["N", "8j", 0.1005, 0.2751, 0.0911], ["H", "8j", 0.0753, 0.0482, 0.398], ["H", "8j", 0.1787, 0.2986, 0.6681], ["H", "8j", 0.1776, 0.306, 0.1687], ["H", "8j", 0.2018, 0.0487, 0.7766]], "relaxed_in": "r²SCAN+rVV10", "starting_structure": "a measured one from the Crystallography Open Database", "slab": {"atoms": 177, "thickness_A": 17.1, "surface_cell": {"a": 9.68, "b": 11.42, "gamma": 113.3}}}, "values": {"surface_energy_J_per_m2": 0.22, "ionisation_energy_eV": 6.82, "electron_affinity_eV": 1.75, "ionisation_energy_hse06_eV": 7.56, "electron_affinity_hse06_eV": 1.35, "gap_at_face_eV": 4.88, "filled_surface_states_above_valence_top_eV": 0.19, "tensile_surface_stress_averaged_over_directions_N_per_m": 0.0, "outer_atoms_move_out_from_slab_middle_A": {"H": -0.04}}, "ground_state": {"method": "r²SCAN+rVV10", "program": "dft", "energy_above_hull_meV_per_atom": 6, "magnetic_order": "none"}, "notes_on_the_results": {"notes": ["The cut breaks 2.0 K–O (2.81 Å) bonds per nm², besides 2.0 H···N (1.89 Å) and 2.0 H···O (1.75 Å) hydrogen bonds, for the two new faces together."]}, "run_times": {"this_property": ["The learned potential PET-OMat, first guess at the structure, which DFT may not use (59 atoms): 26 s on 4 vCPUs (AMD EPYC).", "The learned potential PET-OMat, screening and relaxations of candidate slabs, 5 runs: from 8 s (at most 128 atoms) to 21 min (at most 200 atoms, 8 faces) on 16 vCPUs (AMD EPYC), summing to 46 min.", "r²SCAN+rVV10 relaxation in a fixed cell, 6 runs (cell with vacuum): from 69 s (118 atoms, 4 k-points, 10 steps) to 5.2 min (295 atoms, 2 k-points, 10 steps) on 16 vCPUs (Intel Xeon), summing to 15 min.", "r²SCAN+rVV10 single point, 12 runs: from 10 s (59 atoms, 3×3×3 k-mesh) to 4.5 min (295 atoms, 6 k-points, cell with vacuum) on 16 vCPUs (Intel Xeon), summing to 13 min.", "r²SCAN+rVV10 single point with band energies, 5 runs: from 7 s (59 atoms, 12 k-points, bands at 1 k-point) to 8.1 min (295 atoms, 6 k-points, bands at 14 k-points, cell with vacuum) on 16 vCPUs (Intel Xeon), summing to 12 min.", "HSE06 single point with band energies (59 atoms, 12 k-points, bands at 3 k-points): 68 s on 16 vCPUs (Intel Xeon).", "HSE06 single point, 3 runs (cell with vacuum): from 91 s (118 atoms, 4 k-points) to 5.8 min (177 atoms, 2 k-points) on 16 vCPUs (Intel Xeon), summing to 11 min.", "Together these used 26 vCPU-hours.", "These runs were for 3 cuts of its faces together."]}}